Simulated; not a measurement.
{"formula": "Sc3PtIn2", "space_group": "Cmmm", "property": "orbital make-up of the electronic states", "method": {"name": "r²SCAN, with Löwdin's projections of the states", "program": "our DFT code", "known_error": "In our tests on 61 crystals, our DFT code and VASP agreed within 0.05 eV on a centre and 1 point on a share nine times in ten, but another choice of orbitals often changes a share by 10 to 60% of itself, and typically moves a centre by 0.1 eV, or by 0.3 for an early metal's d and 0.7 for a metal's p."}, "notes": ["Our DFT code projects the states on free atoms' orbitals, made orthogonal by Löwdin's method, and our own script averages over energy, so counts and shares are approximate.", "A shell's centre is the mean energy of the middle 80% of its filled states, over all its element's atoms, and its marks are the means around their 10% and 90% points. Its count includes its share of the bonds, so a formally empty shell has one too.", "Energies are from the Fermi level, and states are counted down to −12 eV, or −17 for Sc 3d, In 5s and In 5p. A shell may have gaps between its marks, so its centre is a mean and needn't be a level. Weight in a distant band can pull a mark far out, and the centre too.", "Densities of states are of both spins, and are converged to about 5%, except beside narrow peaks and in dips. Those at the Fermi level are averaged over about 0.1 eV, so beside a steep edge they take in its tail.", "The rest of the states lies in shells that aren't named, such as most elements' outer s, or in no orbital, as between the atoms. Most metals' empty p shells aren't projected on, so their neighbours' counts and shares take in part of that weight.", "The d shell of Sc is wide enough to take in part of the neighbours' states, so its weight in the filled states and at the Fermi level can be too high.", "These states are calculated without spin–orbit coupling, which would split In 5p and Pt 5d."], "structure": {"cell": {"a": 4.753, "b": 14.69, "c": 7.168}, "sites": [["Sc", "4k", 0, 0, 0.2459], ["Sc", "8n", 0, 0.3263, 0.2172], ["Pt", "4i", 0, 0.1403, 0], ["In", "2b", 0.5, 0, 0], ["In", "2c", 0.5, 0, 0.5], ["In", "4j", 0, 0.1686, 0.5]], "relaxed_in": "r²SCAN", "starting_structure": "a calculated one from the Alexandria database"}, "values": {"filled_shells": {"Sc 3d": {"electrons_per_atom": 1.8, "centre_eV": -2.13, "lower_mark_eV": -5.0, "upper_mark_eV": -0.3}, "Pt 5d": {"electrons_per_atom": 9.0, "centre_eV": -3.78, "lower_mark_eV": -4.4, "upper_mark_eV": -2.6}, "In 5s": {"electrons_per_atom": 1.2, "centre_eV": -6.12, "lower_mark_eV": -8.1, "upper_mark_eV": -2.6}, "In 5p": {"electrons_per_atom": 2.5, "centre_eV": -2.7, "lower_mark_eV": -6.1, "upper_mark_eV": -0.7}}, "states_at_the_fermi_level_per_eV_per_atom": 0.62, "mean_states_per_eV_per_atom_in_ranges_from_the_fermi_level": {"−1.5 to 0 eV": 0.52, "−0.3 to 0 eV": 0.54, "0 to 0.3 eV": 0.6, "0 to 1.5 eV": 1.11}, "shares_at_the_fermi_level_percent": {"Sc 3d": 69, "In 5p": 15, "Pt 5d": 6, "In 5s": 2, "the rest": 8}, "states_at_the_fermi_level_per_eV_per_atom_of_its_element": {"Sc 3d": 0.86, "Pt 5d": 0.22, "In 5s": 0.037, "In 5p": 0.28}}, "ground_state": {"method": "r²SCAN", "program": "our DFT code", "energy_above_hull_meV_per_atom": 59, "magnetic_order": "none"}, "notes_on_the_results": {"notes": ["Within 1.5 eV of the Fermi level the density of states, per eV and atom and averaged over about 0.1 eV, is highest (1.78) at the upper end of that range. Within 1.5 eV of the Fermi level it is lowest (0.39) at −0.60 eV."]}, "run_times": {"this_property": ["Our DFT code, r²SCAN single point with density of states (12 atoms, 320 k-points, 2,025-point k-mesh for the density of states): 43 s on 16 vCPUs (AMD EPYC)."]}}